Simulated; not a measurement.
{"formula": "Y2IrAu3Ga4", "space_group": "P-4m2", "property": "plasma frequency and Fermi velocity", "method": {"name": "r²SCAN", "program": "The DFT code and BoltzTraP2 26.3.1", "known_error": "In our tests on 28 metals, its plasma frequencies missed the measured ones by 13% in the median and were mostly too high, most of all in the magnets Fe and FeSn, at 1.7 and 2.6 times the measured."}, "notes": ["BoltzTraP2 interpolated the bands from 276 irreducible k-points. The sums over the Fermi surface are at 300 K, without spin–orbit coupling. The plasma frequency is Drude's, unscreened. All electrons are taken to have one mean free path λ, which isn't calculated. Correlations that make electrons heavier are left out."], "values": {"plasma_frequency_eV": 4.57, "rms_fermi_velocity_1e5_m_per_s": 5.93, "resistivity_times_mean_free_path_1e-16_ohm_m2": 14.6, "lowest_plasma_frequency_eV": 4.31, "highest_plasma_frequency_eV": 4.69, "resistivity_times_mean_free_path_along_best_axis_1e-16_ohm_m2": 13.6, "resistivity_times_mean_free_path_along_worst_axis_1e-16_ohm_m2": 17.0}, "structure": {"cell": {"a": 4.13, "c": 11.083}, "sites": [["Y", "2g", 0, 0.5, 0.2408], ["Ir", "1a", 0, 0, 0], ["Au", "1b", 0.5, 0.5, 0], ["Au", "2g", 0, 0.5, 0.6437], ["Ga", "1c", 0.5, 0.5, 0.5], ["Ga", "1d", 0, 0, 0.5], ["Ga", "2g", 0, 0.5, 0.8676]], "relaxed_in": "r²SCAN", "starting_structure": "a calculated one from the Alexandria database"}, "ground_state": {"method": "r²SCAN", "program": "dft", "energy_above_hull_meV_per_atom": 67, "magnetic_order": "none"}, "notes_on_the_results": {"notes": ["The plasma frequency is 4.69 eV in the ab plane and 4.31 along c, with a root mean square of 4.57. On their own k-mesh, these sums have 0.43 states per eV and atom at the Fermi level.", "The resistivity times λ is 13.6 × 10⁻¹⁶ Ω m² in the ab plane and 17.0 along c, with a harmonic mean of 14.6."]}, "run_times": {"this_property": ["r²SCAN single point with band energies (10 atoms, 256 k-points, bands at 50 k-points): 35 s on 4 vCPUs (Intel Xeon).", "r²SCAN single point with band energies, 4 runs (10 atoms, 256 k-points): from 11 s (bands at 276 k-points) to 26 s (bands at 320 k-points) on 16 vCPUs (AMD EPYC), summing to 74 s.", "BoltzTraP2, band interpolation and Boltzmann transport, 3 runs (10 atoms, 6 bands): from 6 s (50 irreducible k-points) to 8 s (276 irreducible k-points) on 4 vCPUs (AMD EPYC), summing to 20 s.", "Together these used 23 vCPU-minutes."]}}